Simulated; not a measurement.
{"formula": "TiS2", "space_group": "P-3m1", "property": "point defect", "of": {"defect": "interstitial Li"}, "method": {"name": "r²SCAN+rVV10 supercell at one k-point, searched from several starting structures in PBEsol, corrected for its size, and set against HSE06's band edges", "program": "VASP 6.6.1, with our DFT code for the band edges and the permittivity, and pydefect 0.10.1 for the correction", "known_error": "This sort of defect wasn't checked systematically, but donors' levels deeper than 0.1 eV were 0.4 eV from measured ones on average, and anion vacancies' 0.6 eV; formation energies were 0.5 eV off for Schottky and Frenkel pairs, nearly all in halides, and a like calculation of neutral oxygen vacancies was 0.8 eV off."}, "notes": ["Charges from +1 to −1 were calculated, in a supercell of 54 atoms whose images lie 10.2 Å apart. There, at one mean-value k-point, away from Γ, VASP relaxed eight defect structures with PBEsol, and then, with r²SCAN+rVV10, the best at each charge that the defect held. A relaxation stops, often at its first step in the second functional, once it is predicted to gain under 4 meV more in the first or 8 meV in the second, and that gain is counted. One that runs out of steps may have up to 50 meV left. The size correction (after Kumagai and Oba) uses a static permittivity of 9 to 163 by axis.", "Only the nearest neighbours are listed, so longer bonds may be left out."], "caution": "The crystal's structure or ground state is in some doubt; see the notes after the results.", "structure": {"cell": {"a": 3.411, "c": 5.74}, "sites": [["Ti", "1a", 0, 0, 0], ["S", "2d", "1/3", "2/3", 0.2448]], "relaxed_in": "r²SCAN+rVV10", "starting_structure": "a measured one from the Crystallography Open Database"}, "values": {"host_band_gap_eV": 0.62, "stable_charges": [1, 0], "transition_levels": [{"charges": "+1/0", "above_valence_band_eV": 0.62, "below_conduction_band_eV": 0.0, "kind": "shallow donor"}], "formation_energy_with_fermi_level_at_valence_band_top_eV": {"+1": -0.51, "0": 0.11}, "formation_energy_with_fermi_level_in_mid_gap_eV": -0.2, "growth_for_these_energies": {"favours_the_defect": "most", "chemical_potentials_from_elements_at_0_K_eV": {"Li": -2.35}, "in_equilibrium_with": ["solid LiTi₆S₁₂ (structure by analogy)"]}}, "ground_state": {"method": "r²SCAN+rVV10", "program": "our DFT code", "energy_above_hull_meV_per_atom": 0, "magnetic_order": "none"}, "notes_on_the_results": {"notes": ["Aligned by the mean electrostatic potential, HSE06's valence-band top lies 0.19 eV below r²SCAN+rVV10's, and its conduction-band bottom 0.31 eV above r²SCAN+rVV10's, whose gap is 0.12 eV with the supercell's settings. Unless it is said below, a deep level stays put while those edges move, so its depth changes by that edge's shift.", "The level (+1/0) is shallow: no deeper state of its electron was found by a search that began in PBEsol, and a hydrogen-like model with a calculated band mass of 0.6 free-electron masses binds it by under 0.01 eV.", "At a charge of +1, it has 6 S at 2.49 Å.", "From its element at 0 K, whatever else that would form, it costs 2.35 eV less.", "With the Fermi level less than 0.51 eV above the valence-band top its energy is below zero, so it would form until it had pushed the Fermi level back.", "The remaining notes are on the crystal's structure and ground state.", "In r²SCAN+rVV10, a gap as narrow as this crystal's is often half the real one, or less."]}, "run_times": {"this_property": ["Our DFT code, r²SCAN single point, 2 runs (3 atoms): 4 s (196 k-points) and 5 s (847 k-points) on 4 vCPUs (AMD EPYC).", "Our DFT code, r²SCAN single point with band energies, 4 runs (3 atoms): from 4 s (450 k-points, bands at 6 k-points) to 6 s (450 k-points, bands at 232 k-points) on 4 vCPUs (AMD EPYC), summing to 20 s.", "Our DFT code, HSE06 single point with band energies (3 atoms, 288 k-points, bands at 3 k-points): 19 s on 16 vCPUs (AMD EPYC).", "Our DFT code, HSE06 single point (3 atoms, 288 k-points): 8 s on 16 vCPUs (AMD EPYC).", "Our DFT code, r²SCAN DFPT Γ-point phonons, permittivity and Born charges with their ground state (3 atoms, 847 k-points, 1,372-point k-mesh for the density and further k-points of its own for the field's response): 27 s on 16 vCPUs (AMD EPYC).", "pydefect, finite-size charge corrections, 8 runs: 3 to 4 s each on 4 vCPUs (AMD EPYC), summing to 25 s.", "Its runs, timed or not, include those on the perfect crystal, and any on an element, but not those behind its hull of competing phases."]}}